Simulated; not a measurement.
{"series": "Reduction of M(V) with 2 × fluoride, at a net charge of 0, to M(IV), with no proton", "what_changes": "the element M", "about": "These values are gathered from the members' own records, and the series may have further members that aren't given here. A pair of members is compared in the methods that have both. The methods disagree on it if two put it in opposite orders, each by more than any stated margin, and it's otherwise too close to tell if one is within that margin. Signs are counted likewise. A percentage is null where the mean size is within the margin. Agreement between methods doesn't show that they're right.", "quantities": [{"quantity": "standard potential against the hydrogen electrode, in V, with 12 outer waters", "methods_and_checks": ["Single points in def2-TZVPD and SMD water, with any CCSD(T) in a local approximation (DLPNO) and near its basis limit, on B3LYP-D4's structures and vibrations of the lowest forms that a learned potential proposed, at 25 °C. Any CCSD(T) has ωB97M-V's outer waters. All methods share their arrangements, which scatter by about 6 kJ/mol a solute, so small differences between members may be chance. Against 76 potentials that were measured, or follow from measured constants, ωB97M-V's values with 12 outer waters were 0.20 V off on average (34% of their mean size), with a mean error of +0.12. The other methods' average misses were: PBE0-D3(BJ) 0.19, r²SCAN-D4 0.31, CCSD(T) 0.08 (on 12). Between like-charged cases that differ only in the ion or the ligand, the 104 changes were off by 35% of their measured mean size, and 96% of the 83 of 0.2 V or more had the right sign. Within one oxidation state, the 46 changes were off by 14% of their measured mean size, and 100% of the 35 of 0.2 V or more had the right sign. The check of ωB97M-V, whose marks were 0.3 V, 50% and 85%, was passed."], "members": [{"member": "V", "note": "[VOF₂(OH)(H₂O)₂] + e⁻ ⇌ [VOF₂(OH)(H₂O)]⁻ + H₂O. Its record lists a doubt.", "ωB97M-V": 1.1, "PBE0-D3(BJ)": 1.13, "r²SCAN-D4": 0.5}, {"member": "Mo", "note": "[MoOF₂(OH)(H₂O)₂] + e⁻ ⇌ [MoF₂(OH)₃(H₂O)]⁻. Its record lists a doubt.", "ωB97M-V": -0.45, "PBE0-D3(BJ)": -0.52, "r²SCAN-D4": -0.75}, {"member": "W", "note": "[WOF₂(OH)(H₂O)₂] + e⁻ ⇌ [WF₂(OH)₃(H₂O)]⁻.", "ωB97M-V": -1.06, "PBE0-D3(BJ)": -1.13, "r²SCAN-D4": -1.29}], "agreement": {"margin": 0.05, "all methods": {"on_each_member's_sign": {"agree": 3, "disagree": 0}, "on_each_pair's_order": {"agree": 3, "disagree": 0}}, "PBE0-D3(BJ) against ωB97M-V": {"on_each_member's_sign": {"agree": 3, "disagree": 0}, "on_each_pair's_order": {"agree": 3, "disagree": 0}, "mean_difference": -0.0367, "mean_absolute_difference_as_percent_of_the_mean_size": 6.5, "mean_absolute_difference_in_changes_between_members_as_percent_of_their_mean_size": 4.6}, "r²SCAN-D4 against ωB97M-V": {"on_each_member's_sign": {"agree": 3, "disagree": 0}, "on_each_pair's_order": {"agree": 3, "disagree": 0}, "mean_difference": -0.377, "mean_absolute_difference_as_percent_of_the_mean_size": 43.3, "mean_absolute_difference_in_changes_between_members_as_percent_of_their_mean_size": 17.1}}}, {"quantity": "standard potential against the hydrogen electrode, in V, with no outer waters", "methods_and_checks": ["Single points in def2-TZVPD and SMD water, with any CCSD(T) in a local approximation (DLPNO) and near its basis limit, on B3LYP-D4's structures and vibrations of the lowest forms that a learned potential proposed, at 25 °C. Each species' form was chosen by ωB97M-V, allowing for outer waters, and so needn't be its lowest without them, or in another method. Against 76 potentials that were measured, or follow from measured constants, ωB97M-V's values with no outer waters were 0.47 V off on average (83% of their mean size), with a mean error of +0.43. The other methods' average misses were: PBE0-D3(BJ) 0.36, r²SCAN-D4 0.27, LC-ωPBE-D3(BJ) 0.44, CCSD(T) 0.29 (on 12). Between like-charged cases that differ only in the ion or the ligand, the 104 changes were off by 29% of their measured mean size, and 99% of the 83 of 0.2 V or more had the right sign. Within one oxidation state, the 46 changes were off by 18% of their measured mean size, and 100% of the 35 of 0.2 V or more had the right sign. The check of ωB97M-V, whose marks were 0.3 V, 50% and 85%, was missed."], "members": [{"member": "V", "note": "[VOF₂(OH)(H₂O)₂] + e⁻ ⇌ [VOF₂(OH)(H₂O)]⁻ + H₂O. Its record lists a doubt.", "ωB97M-V": 1.02, "PBE0-D3(BJ)": 0.75, "r²SCAN-D4": 0.14, "LC-ωPBE-D3(BJ)": 0.89}, {"member": "Mo", "note": "[MoOF₂(OH)(H₂O)₂] + e⁻ ⇌ [MoF₂(OH)₃(H₂O)]⁻. Its record lists a doubt.", "ωB97M-V": -0.35, "PBE0-D3(BJ)": -0.58, "r²SCAN-D4": -0.78, "LC-ωPBE-D3(BJ)": -0.46}, {"member": "W", "note": "[WOF₂(OH)(H₂O)₂] + e⁻ ⇌ [WF₂(OH)₃(H₂O)]⁻.", "ωB97M-V": -0.95, "PBE0-D3(BJ)": -1.17, "r²SCAN-D4": -1.32, "LC-ωPBE-D3(BJ)": -1.06}], "agreement": {"margin": 0.05, "all methods": {"on_each_member's_sign": {"agree": 3, "disagree": 0}, "on_each_pair's_order": {"agree": 3, "disagree": 0}}, "PBE0-D3(BJ) against ωB97M-V": {"on_each_member's_sign": {"agree": 3, "disagree": 0}, "on_each_pair's_order": {"agree": 3, "disagree": 0}, "mean_difference": -0.24, "mean_absolute_difference_as_percent_of_the_mean_size": 31.0, "mean_absolute_difference_in_changes_between_members_as_percent_of_their_mean_size": 2.5}, "r²SCAN-D4 against ωB97M-V": {"on_each_member's_sign": {"agree": 3, "disagree": 0}, "on_each_pair's_order": {"agree": 3, "disagree": 0}, "mean_difference": -0.56, "mean_absolute_difference_as_percent_of_the_mean_size": 72.4, "mean_absolute_difference_in_changes_between_members_as_percent_of_their_mean_size": 25.9}, "LC-ωPBE-D3(BJ) against ωB97M-V": {"on_each_member's_sign": {"agree": 3, "disagree": 0}, "on_each_pair's_order": {"agree": 3, "disagree": 0}, "mean_difference": -0.117, "mean_absolute_difference_as_percent_of_the_mean_size": 15.1, "mean_absolute_difference_in_changes_between_members_as_percent_of_their_mean_size": 1.0}}}]}